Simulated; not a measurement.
{"formula": "LaAlMoO6", "space_group": "P312", "property": "electronic permittivity and Born charges", "method": {"name": "HSE06 perturbation theory, with the ions held, on the structure from r²SCAN", "program": "dft", "known_error": "In our tests of HSE06 on 19 crystals without moments, the electronic permittivity was typically 2% from the measured one, and at worst 35% too low."}, "notes": ["The indices and the reflectance, at normal incidence, hold well below the gap and above the vibrations, and the polarisability is by Clausius and Mossotti's relation. A single permittivity is a mean over directions, and the single index and the reflectance follow from the mean electronic permittivity. The principal indices are listed lowest first, and the birefringence is their spread.", "Tensors have x along a and y in the plane of a and b, and a Born tensor is that of the atom at its site's listed position, with a row for each direction of the field.", "The structure's stability wasn't tested in HSE06.", "The remaining notes are on the crystal's structure and ground state.", "The gap in r²SCAN is typically 20 to 30% too narrow, by our tests."], "structure": {"cell": {"a": 5.056, "c": 5.174}, "sites": [["La", "1a", 0, 0, 0], ["Al", "1d", "1/3", "2/3", 0.5], ["Mo", "1f", "2/3", "1/3", 0.5], ["O", "6l", 0.0021, 0.3815, 0.7061]], "relaxed_in": "r²SCAN", "starting_structure": "a calculated one from the Alexandria database"}, "values": {"electronic_permittivity": 4.2, "refractive_index": 2.05, "principal_refractive_indices": [2.008, 2.071, 2.071], "birefringence": 0.063, "reflectance_below_the_gap": 0.119, "electronic_polarisability_Å3_per_formula_unit": 14.1, "electronic_permittivity_tensor": [[4.29, 0, 0], [0, 4.29, 0], [0, 0, 4.03]], "born_charges_e": [{"site": "La", "mean": 4.7, "tensor": [[4.23, 0, 0], [0, 4.23, 0], [0, 0, 5.65]]}, {"site": "Al", "mean": 3.02, "tensor": [[3.85, 0, 0], [0, 3.85, 0], [0, 0, 1.35]]}, {"site": "Mo", "mean": 6.87, "tensor": [[7.21, 0, 0], [0, 7.21, 0], [0, 0, 6.18]]}, {"site": "O", "mean": -2.43, "tensor": [[-3.33, -0.17, -1.12], [-0.04, -1.77, 0.45], [-1.17, 0.48, -2.2]]}]}, "ground_state": {"method": "r²SCAN", "program": "dft", "energy_above_hull_meV_per_atom": 69, "magnetic_order": "none"}, "run_times": {"this_property": ["HSE06 single point (9 atoms, 4×4×4 k-mesh): 19 s on 16 vCPUs (AMD EPYC).", "HSE06 DFPT permittivity and Born charges with their ground state (9 atoms, 4×4×4 k-mesh, 4×4×4 k-mesh for the field's response in a reduced basis, 3×3×3 k-mesh for the exact exchange in that response): 7.6 min on 16 vCPUs (Intel Xeon).", "Together these used 2.1 vCPU-hours."]}}